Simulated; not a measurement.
{"formula": "CuGaTe2", "space_group": "I-42d", "property": "point defect", "of": {"defect": "interstitial Cu"}, "method": {"name": "HSE06 supercell at one k-point, with the atoms held where r²SCAN+rVV10 left them after a search in PBEsol, and corrected for its size", "program": "VASP 6.6.1, with our DFT code for the band gap and the permittivities, and pydefect 0.10.1 for the correction", "known_error": "This sort of defect wasn't checked systematically, but donors' levels deeper than 0.1 eV were 0.3 eV from measured ones on average, and anion vacancies' 0.5 eV."}, "notes": ["Charges from +3 to −3 were calculated, in a supercell of 48 atoms whose images lie 11.2 Å apart. There, at one mean-value k-point, away from Γ, VASP relaxed 16 defect structures with PBEsol, and then, with r²SCAN+rVV10, the best at each charge that the defect held. A relaxation stops, often at its first step in the second functional, once it is predicted to gain under 4 meV more in the first or 8 meV in the second, and that gain is counted. One that runs out of steps may have up to 50 meV left. The size correction (after Kumagai and Oba) uses a static permittivity of 13.0 to 13.7 by axis.", "Where Cu has a partly filled d or f shell, its levels are less sure, since its structures and spins are r²SCAN's, and a hybrid too can misplace such a shell.", "Only its likeliest places were calculated, so a lower one may have been missed. Only the nearest neighbours are listed, so longer bonds may be left out.", "A shallow level's depth isn't the hybrid's own, since the model takes its mass and permittivity from the study in r²SCAN.", "The remaining notes are on the crystal's structure and ground state.", "r²SCAN+rVV10 puts Cu's and Ag's filled d levels too high, so such a compound's gap is typically 0.6 to 1.1 eV too narrow, and can close.", "With spin–orbit coupling a gap in r²SCAN+rVV10 is usually too narrow, so it needn't be nearer the real one than the gap without."], "caution": "The crystal's structure or ground state is in some doubt; see the notes after the results.", "values": {"host_band_gap_eV": 1.39, "stable_charges": [1, 0], "transition_levels": [{"charges": "+1/0", "above_valence_band_eV": 1.39, "below_conduction_band_eV": 0.0, "kind": "shallow donor"}]}, "structure": {"cell": {"a": 5.998, "c": 11.964}, "sites": [["Cu", "4a", 0, 0, 0], ["Ga", "4b", 0, 0, 0.5], ["Te", "8d", 0.2383, 0.25, 0.125]], "relaxed_in": "r²SCAN+rVV10", "starting_structure": "a calculated one from the Materials Project"}, "ground_state": {"method": "r²SCAN+rVV10", "program": "our DFT code", "energy_above_hull_meV_per_atom": 0, "magnetic_order": "none"}, "notes_on_the_results": {"notes": ["VASP then ran HSE06 on four of the defect's structures and on the perfect cell, with the atoms held. Those are the states that were stable in r²SCAN or might become so, and the hybrid hasn't tested any other charge. The valence-band top is the perfect cell's highest level, moved by r²SCAN's step from its k-point to the true top, and the gap of 1.4 eV is HSE06's by our DFT code. These values leave out spin–orbit coupling, which narrows the ground state's gap by 0.19 eV.", "As the Fermi level rises through the gap, the defect's charge goes from +1 to 0. (+1/0) is shallow: no deeper state of its electron was found, and a hydrogen-like model with a calculated band mass of 0.11 free-electron masses binds it by under 0.01 eV. No negative state was found to be stable in the gap (though the crossing (+1/−1) lies only 0.01 eV inside the conduction band).", "Counting from the valence-band top, the study from r²SCAN+rVV10's energies, in the same gap, has (+1/0) at 1.22 eV; (0/−1) at 1.23 eV.", "At a charge of +1, it has 2 Cu at 2.45 to 2.50 Å, 2 Ga at 2.68 to 2.83 Å and 2 Te at 2.86 Å.", "The remaining notes are on the crystal's structure and ground state.", "Learned potentials relaxed some other structures of this formula and put them higher, and DFT didn't calculate them, so one may still be lower."]}, "run_times": {"this_property": ["Our DFT code, r²SCAN single point, 2 runs (8 atoms): 7 s (75 k-points) and 12 s (200 k-points) on 4 vCPUs (AMD EPYC).", "Our DFT code, r²SCAN single point with band energies, 3 runs (8 atoms): from 9 s (147 k-points, bands at 3 k-points) to 21 s (147 k-points, bands at 70 k-points) on 4 vCPUs (AMD EPYC), summing to 39 s.", "Our DFT code, HSE06 single point with band energies (8 atoms, 75 k-points, bands at 2 k-points): 49 s on 16 vCPUs (AMD EPYC).", "Our DFT code, r²SCAN DFPT Γ-point phonons, permittivity and Born charges with their ground state (8 atoms, 147 k-points, further k-points of its own for the field's response): 54 s on 16 vCPUs (AMD EPYC).", "pydefect, finite-size charge corrections, 21 runs: 2 to 3 s each on 4 vCPUs, summing to 46 s.", "Its runs, timed or not, include those on the perfect crystal, and the semilocal search for the defect's structures."]}}